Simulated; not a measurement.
{"step": "cyclo[CCCHCHCH]* → CHCHCHCC*", "face": "Al₃Ta(110)", "about": "Part of a network of reactions for the thermal atomic layer deposition of Al3Ta on itself. The slab was cut from the crystal at rev-vdW-DF2's lattice (a = 3.846, c = 8.550 Å), and is 8.1 Å thick, with its lowest 57% of atoms held and Al outermost. In rev-vdW-DF2 it had the lowest surface energy of 23 endings of 9 low-index faces that aren't polar, each in its smallest cell, at chemical potentials midway between those of the film's equilibria with its two neighbouring solids. In rev-vdW-DF2's tests of this slab with Cl, CO and an adatom, a finer k-mesh than the energies' moved an energy of adsorption by up to 0.01 eV (0.7%), a wider cell (where the site was the same) by 0.01 eV (0.6%), and more held layers by 0.04 eV (2.3%), where the percentages are of those energies' mean size.", "method": "Plane-wave PAW DFT in our DFT code. rev-vdW-DF2 made the structures and vibrations, from starts that learned potentials proposed, and r²SCAN+rVV10, optB88-vdW and RPBE are single points on those structures. optB88-vdW is close kin to rev-vdW-DF2, so their agreement shows little, and RPBE has no dispersion, so it binds large fragments too weakly. A star marks what is adsorbed. Each fragment is alone in its cell on a clean face, where a film that grows is crowded and rough. Energies are electronic, with no zero-point energy unless they say so. The slab is Al66Ta18, with its lowest 48 atoms held, in a cell of 1.40 nm² by 25 Å, with a dipole correction. Its k-mesh is 2×2 shifted for structures and 3×3 for energies, which are extrapolated from a Gaussian smearing of 0.2 eV. Each energy had a search for lower electronic states. rev-vdW-DF2's also tested for a magnet, and the other methods have spin only where it found one. Wavenumbers are with the slab held still, so by the reduced mass the stretch of a bond to one of its atoms is too low, by up to about half where that atom is much the lighter. Reactants and products are each at their lowest found, and apart, from runs that aren't among those timed here. Atoms count as bonded within 1.22 times the sum of their covalent radii plus 0.1 Å, and hollows of different stacking aren't told apart.", "search": "The learned potential PET-MAD began 18 scans and 40 guesses with the bonds half made, and refined the lowest, which it also tried at 24 other places. Another learned potential climbed from 32 copies of the lowest tops. DFT tried 1 of the lowest paths, and a lower one may exist. Moves between sites and conformers are taken to be faster than the step. One calculator jumped between all these structures, which is the likely cause of any warning on its trajectory's energy.", "known_errors": ["Against 15 barriers of small molecules on Ru, Rh, Ir and NiAl, derived from measurements (three are those of functionals that match molecular beams, one of them RPBE), the mean absolute error was 0.41 eV (46% of the mean size) in rev-vdW-DF2, 0.50 (55%) in r²SCAN+rVV10, 0.35 (39%) in optB88-vdW and 0.16 (18%) in RPBE. On average rev-vdW-DF2 put the 7 from the gas 0.56 eV (77%) too low, the 5 splittings on the surface 0.29 eV (31%) too low and the 3 recombinations 0.28 eV (22%) too high. In rev-vdW-DF2, 29 differences between them of over 0.2 eV (0.87 on average) were 58% off, and 86% had the right sign. So rev-vdW-DF2 missed our pass mark (0.2 eV and 25%, with differences under 50% off and 85% right in sign). RPBE met it. Trends between faces are barely tested. No measured case had a halogen, a precursor or a large ligand, or was on Mo or a silicide.", "A random 162 steps were searched again on PET-MAD alone, about three times as hard and from another seed. In rev-vdW-DF2 its top was over 0.1 eV lower (about 14% of a typical barrier) in 24, and that much higher in 11. Only 10 of the lower ones were converged saddles that lead to the products, and those were at most 0.5 eV lower.", "As a test of the program alone, VASP made r²SCAN+rVV10 single points on the same structures for 1099 steps of smaller fragments without spin. Its barriers differed from our DFT code's by a mean 0.004 eV (0.6% of their mean size), and by at most 0.03."], "outcome": "The top is a saddle that was converged on DFT's forces, with a negative curvature along its mode. DFT relaxations from its two sides gave the structures before and after it. Those could stop at 0.05 eV/Å, so either may be a shelf and no true minimum.", "top_above_the_reactants_eV": {"rev-vdW-DF2": 1.46, "r²SCAN+rVV10": 1.57, "optB88-vdW": 1.41, "RPBE": 1.48, "range": "0.16 eV, 11% of their mean size (0.16 eV without RPBE)"}, "reaction_energy_eV": {"rev-vdW-DF2": 0.2, "r²SCAN+rVV10": 0.2, "optB88-vdW": 0.07, "RPBE": 0.19, "range": "0.13 eV, 79% of their mean size (0.13 eV without RPBE)", "signs": "agree"}, "rates": {"about": "By transition-state theory, at kT/h over the highest in free energy of the top and the two sides, with no tunnelling, diffusion or count of equivalent paths. Where two fragments meet, a constant is per site, and is to be multiplied by both coverages. The adsorbate's atoms vibrate harmonically on a rigid slab, with imaginary modes and those under 50 cm⁻¹ raised to that, which understates the entropy of what is loosely bound.", "°C": [200, 300, 400], "forward": {"rev-vdW-DF2_zero_point_change_to_the_top_eV": -0.09, "rev-vdW-DF2_prefactor_over_the_top_at_300_°C_per_s": "1.1e+13", "log10_rate_constant_per_s": {"rev-vdW-DF2": [-1.7, 0.9, 2.8], "r²SCAN+rVV10": [-2.8, 0.0, 2.0], "optB88-vdW": [-1.1, 1.4, 3.2], "RPBE": [-1.8, 0.8, 2.7], "range": [1.7, 1.4, 1.2], "range_without_RPBE": [1.7, 1.4, 1.2]}}, "backward": {"rev-vdW-DF2_zero_point_change_to_the_top_eV": -0.08, "rev-vdW-DF2_prefactor_over_the_top_at_300_°C_per_s": "4.6e+12", "log10_rate_constant_per_s": {"rev-vdW-DF2": [0.0, 2.2, 3.8], "r²SCAN+rVV10": [-1.1, 1.3, 3.1], "optB88-vdW": [-0.8, 1.6, 3.3], "RPBE": [-0.2, 2.0, 3.7], "range": [1.1, 0.9, 0.7], "range_without_RPBE": [1.1, 0.9, 0.7]}}}, "in_rev-vdW-DF2": {"apart": {"cyclo[CCCHCHCH]*": "C to 2 Al and 1 Ta (×2); C to 1 Al (×2)", "CHCHCHCC*": "C to 2 Al and 1 Ta; C to 1 Ta; C to 2 Al"}, "along_the_path": {"before": {"eV_against_the_top_on_the_structures_mesh": -1.48, "parting_C1–C7_Å": 1.48, "bonded": "C to 2 Al and 1 Ta (×2); C to 1 Al (×2)"}, "top": {"eV_against_the_top_on_the_structures_mesh": 0.0, "parting_C1–C7_Å": 2.34, "bonded": "C to 2 Al and 1 Ta (×2); C to 1 Al (×2)"}, "after": {"eV_against_the_top_on_the_structures_mesh": -0.33, "parting_C1–C7_Å": 3.01, "bonded": "C to 2 Al and 1 Ta (×2); C to 1 Al; C to 2 Al"}}, "at_the_top": {"bonds_to_the_slab_Å": {"C1–Al(s)": [1.95, 2.28], "C1–Ta(s)": [2.29], "C2–Al(s)": [2.06, 2.47], "C2–Ta(s)": [2.55], "C3–Al(s)": [2.18], "C7–Al(s)": [2.02]}, "own_bonds_Å": {"C1–C2": 1.41, "C2–C3": 1.47, "C3–H4": 1.1, "C3–C5": 1.43, "C5–H6": 1.1, "C5–C7": 1.38, "C7–H8": 1.1}, "bader_charge_e": -2.93, "bader_charges_e": {"C1": -1.21, "C2": -0.77, "C3": -0.4, "H4": 0.04, "C5": -0.02, "H6": 0.03, "C7": -0.63, "H8": 0.03}, "work_function_eV": {"clean": 4.01, "with_it": 3.96}, "d_band_centre_of_the_bonded_atoms_when_clean_eV": 0.47, "largest_move_of_a_slab_atom_Å": 0.21, "wavenumbers_cm-1": "347i 131 190 252 268 286 358 434 498 606 616 665 790 870 951 1011 1073 1214 1244 1304 1416 2964 3007 3030", "structure_Å": "C1 0.00 0.00 0.82; C2 0.11 -1.37 1.12; C3 1.24 -1.82 1.94; H4 1.11 -2.73 2.55; C5 2.03 -0.75 2.48; H6 2.69 -0.99 3.33; C7 1.91 0.54 2.04; H8 2.25 1.33 2.73; Ta(s) 0.38 -0.70 -1.32; Al(s) -1.10 1.44 0.08; Al(s) 1.76 1.29 0.17; Al(s) 1.85 -2.79 0.09; Al(s) -1.04 -2.76 0.10"}}, "run_times": ["a search for a fragment's poses with the learned potential PET-MAD (92 atoms): 539 s on 16 vCPUs (AMD EPYC).", "a search for a step's saddles with the learned potential PET-MAD (92 atoms): 546 s on 16 vCPUs (AMD EPYC).", "rev-vdW-DF2 search for a saddle and its ends in our DFT code, with the learned potential PET-MAD choosing the steps (92 atoms): 407 s on 16 vCPUs (AMD EPYC).", "rev-vdW-DF2 relaxation of a slab in our DFT code (84 atoms): 35 s on 16 vCPUs (AMD EPYC).", "rev-vdW-DF2 single point on a slab in our DFT code, with a search for lower electronic states, 3 runs (84 to 92 atoms): 18 to 903 s each on 16 vCPUs (AMD EPYC, Intel Xeon).", "r²SCAN+rVV10 single point on a slab in our DFT code, with a search for lower electronic states, 2 runs (84 to 92 atoms): 126 to 299 s each on 16 vCPUs (AMD EPYC).", "optB88-vdW single point on a slab in our DFT code, with a search for lower electronic states, 2 runs (84 to 92 atoms): 29 to 46 s each on 16 vCPUs (AMD EPYC).", "RPBE single point on a slab in our DFT code, with a search for lower electronic states, 2 runs (84 to 92 atoms): 28 to 67 s each on 16 vCPUs (AMD EPYC).", "searches for saddles and their ends with a learned potential, and not DFT (92 atoms): 17 s on one shared H100.", "rev-vdW-DF2 force constants of an adsorbate by finite differences in our DFT code, 2 runs (92 atoms): 372 to 430 s each on 16 vCPUs (AMD EPYC)."]}